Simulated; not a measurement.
{"formula": "Rb2PdBi2", "space_group": "Cmcm", "property": "spin–orbit splittings at the band edges", "method": {"name": "r²SCAN with spin–orbit coupling", "program": "dft", "known_error": "In our tests on 11 semiconductors with no atom heavier than tellurium, r²SCAN's split-off energies were typically 5% under the measured ones (in Carrier and Wei, arXiv:cond-mat/0403409), while its gaps are usually too narrow, and its spin splittings have had only one test against measurement (Sakano et al., arXiv:1205.3005)."}, "notes": ["The bands, and so the gap, were made self-consistent with spin–orbit coupling, with no atom moved.", "The crystal has an inversion, which with time reversal keeps every level twofold, so no band's spins are split.", "Coordinates of k are in the reciprocal axes of the conventional cell.", "The remaining notes are on the crystal's structure and ground state.", "With spin–orbit coupling a gap in r²SCAN+rVV10 is usually too narrow, so it needn't be nearer the real one than the gap without."], "caution": "The crystal's structure or ground state is in some doubt; see the notes after the results.", "values": {"r²SCAN_gap_without_the_coupling_eV": 0.64, "r²SCAN_gap_with_the_coupling_eV": 0.54, "valence_top_at": "Γ", "conduction_bottom_at": "near k = (0.47, 0.01, 0)", "valence_spin_splitting_meV": 0, "valence_spin_splitting_coefficient_α_eV_Å": 0, "conduction_spin_splitting_meV": 0, "conduction_spin_splitting_coefficient_α_eV_Å": 0}, "structure": {"cell": {"a": 7.284, "b": 14.94, "c": 6.667}, "sites": [["Rb", "4c", 0, 0.192, 0.25], ["Rb", "4c", 0, 0.6033, 0.25], ["Pd", "4a", 0, 0, 0], ["Bi", "8g", 0.2041, 0.8931, 0.25]], "relaxed_in": "r²SCAN+rVV10", "starting_structure": "a calculated one, made by putting other elements into a structure from the Materials Project or the Crystallography Open Database and relaxing it with the learned potential PET-OMat"}, "ground_state": {"method": "r²SCAN+rVV10", "program": "dft", "energy_above_hull_meV_per_atom": 0, "magnetic_order": "none"}, "notes_on_the_results": {"notes": ["Without the coupling, neither edge is a threefold level that lies clear of the other bands, so no split-off energy is given.", "The remaining notes are on the crystal's structure and ground state.", "Spin–orbit coupling narrows the gap in r²SCAN+rVV10 little, if at all. In our tests on such compounds of Pb, Bi or Po, that gap was typically 20 to 30% narrower than HSE06's, which may itself be too wide."]}, "run_times": {"this_property": ["r²SCAN single point, 2 runs (10 atoms): 5 s (36 k-points) and 15 s (120 k-points) on 4 vCPUs.", "r²SCAN single point with band energies, 3 runs (10 atoms, 90 k-points): from 29 s (bands at 48 k-points) to 37 s (bands at 86 k-points) on 4 vCPUs (Intel Xeon), summing to 1.7 min.", "r²SCAN+SOC single point with band energies (10 atoms, 48 k-points, with a search for the band edges over many further k-points): 10 s on 16 vCPUs (AMD EPYC).", "Together these used 11 vCPU-minutes."]}}